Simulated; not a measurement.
{"formula": "MnSO4·5H2O", "space_group": "P-1", "property": "band gap", "method": {"name": "HSE06, without phonons or spin–orbit coupling", "program": "dft", "known_error": "We have no test on such salts of divalent manganese, and in our tests on ten ionic halides without moments, to which it gave 4 to 6 eV, HSE06 was 1.1 to 2.6 eV narrower than the measured band gap."}, "notes": ["Excitations within a partly filled d shell can absorb light far below this gap.", "Coordinates of k are in the reciprocal axes of the conventional cell.", "The remaining notes are on the crystal's structure and ground state.", "r²SCAN+U+rVV10 can choose the wrong magnetic order, or give one to a crystal that really has none."], "caution": "The crystal's structure or ground state is in some doubt; see the notes after the results.", "structure": {"cell": {"a": 6.11, "b": 6.227, "c": 10.504, "alpha": 75.79, "beta": 82.08, "gamma": 70.4}, "sites": [["Mn", "1a", 0, 0, 0], ["Mn", "1g", 0, 0.5, 0.5], ["H", "2i", 0.0956, 0.33, 0.1046], ["H", "2i", 0.1365, 0.1398, 0.7097], ["H", "2i", 0.1774, 0.6201, 0.8754], ["H", "2i", 0.2236, 0.8036, 0.5139], ["H", "2i", 0.2551, 0.9317, 0.2964], ["H", "2i", 0.2672, 0.6126, 0.6466], ["H", "2i", 0.28, 0.12, 0.3625], ["H", "2i", 0.3693, 0.1408, 0.628], ["H", "2i", 0.3769, 0.1649, 0.8685], ["H", "2i", 0.4543, 0.8879, 0.8882], ["S", "2i", 0.3482, 0.531, 0.2122], ["O", "2i", 0.0313, 0.7295, 0.902], ["O", "2i", 0.156, 0.6969, 0.5791], ["O", "2i", 0.1758, 0.7679, 0.1776], ["O", "2i", 0.2011, 0.1771, 0.6206], ["O", "2i", 0.291, 0.4207, 0.3492], ["O", "2i", 0.324, 0.0278, 0.8981], ["O", "2i", 0.3308, 0.9526, 0.366], ["O", "2i", 0.3443, 0.3864, 0.1211], ["O", "2i", 0.4169, 0.4434, 0.7952]], "relaxed_in": "r²SCAN+U+rVV10 (U = 1.7 eV on Mn)", "starting_structure": "a measured one from the Crystallography Open Database"}, "values": {"band_gap_eV": 5.19, "gap_type": "direct", "valence_top_at": "Γ", "conduction_bottom_at": "Γ", "least_direct_gap_eV": 5.19, "sizes_of_the_largest_moments_within_atomic_spheres_μB": {"Mn": 4.28}}, "ground_state": {"method": "r²SCAN+U+rVV10", "program": "dft", "energy_above_hull_meV_per_atom": 0, "band_gap_eV": 3.89, "magnetic_order": "ferromagnetic", "kind_of_order_is_decided_in_this_method": false}, "notes_on_the_results": {"notes": ["Both edges belong to the majority spin.", "The valence bands are as high at the zone-boundary point k = (0, 0, 0.5), to within 0.01 eV.", "The remaining notes are on the crystal's structure and ground state.", "The magnetic order is undecided, since the lowest states are too close to rank with confidence.", "The gap depends on the order: in r²SCAN+U+rVV10 and on the same k-points, another state, with opposed spins and no net moment, has a gap that is 0.18 eV wider."]}, "run_times": {"this_property": ["HSE06 single point with band energies (42 atoms, 18 k-points, bands at 6 k-points, spin-polarised): 57 s on 16 vCPUs (AMD EPYC)."]}}